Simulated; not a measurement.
{"formula": "CaGeN2", "space_group": "I-42d", "property": "Seebeck coefficient against doping and temperature", "of": {"carriers": "electrons"}, "method": {"name": "Boltzmann equation at a constant relaxation time, on HSE06's bands with spin–orbit coupling, as our own script fitted them to its levels and r²SCAN's", "program": "The DFT code and BoltzTraP2 26.3.1"}, "notes": ["BoltzTraP2 interpolated the bands from 88 k-points that symmetry leaves distinct, and misses further points near the edges by about 1 meV.", "Each mass is that of one parabolic band with as many electrons and the same conductivity or Seebeck coefficient.", "The values without an axis are for grains of all orientations side by side.", "While one sign of carrier conducts, the coefficient depends on how the relaxation time changes with energy, and not on its length. The second set of values has scattering in proportion to the density of states, which in doped crystals missed measurements by more, nearly always falling short, and sometimes had the wrong sign.", "The highest power factor is sought among the dopings of 10¹⁷ to 10²¹ per cm³ that give the coefficient the carriers' own sign, and leave the Fermi level within 0.5 eV of the gap.", "Doping only moves the Fermi level in the static crystal's bands, which is crude at 10²¹ per cm³. Phonon drag and polarons are left out, and whether the crystal can be so doped or so heated isn't calculated.", "The remaining notes are on the crystal's structure and ground state.", "A real form can lie above another if it is made at high pressure or temperature. DFT can also misrank two forms, as r²SCAN puts rutile above anatase, and hcp Co above bcc.", "The gap in r²SCAN is typically 20 to 30% too narrow, by our tests."], "caution": "Some of these results are doubtful; see the notes after them.", "values": {"net_doping_per_cm3": [1e+18, 1e+19, 1e+20, 1e+21], "seebeck_coefficient_microvolt_per_K": {"300 K": [-342, -158, -44, null], "600 K": [-432, -239, -85, null], "900 K": [-486, -291, -120, null]}, "seebeck_coefficient_with_scattering_by_density_of_states_microvolt_per_K": {"300 K": [-293, -119, -25, null], "600 K": [-382, -192, -51, null], "900 K": [-433, -240, -77, null]}, "seebeck_coefficient_by_axis_microvolt_per_K": {"a": {"300 K": [-342, -158, -44, null], "600 K": [-432, -239, -84, null], "900 K": [-486, -290, -119, null]}, "c": {"300 K": [-342, -158, -44, null], "600 K": [-432, -240, -85, null], "900 K": [-486, -291, -121, null]}}, "conductivity_over_relaxation_time_1e18_per_ohm_m_s": {"300 K": [0.09, 0.89, 8.1, null], "600 K": [0.087, 0.86, 7.9, null], "900 K": [0.083, 0.83, 7.7, null]}, "conductivity_over_relaxation_time_by_axis_1e18_per_ohm_m_s": {"a": {"300 K": [0.085, 0.84, 7.6, null], "600 K": [0.082, 0.81, 7.5, null], "900 K": [0.079, 0.78, 7.3, null]}, "c": {"300 K": [0.1, 0.99, 9.0, null], "600 K": [0.097, 0.96, 8.9, null], "900 K": [0.093, 0.92, 8.7, null]}}, "fermi_level_above_the_conduction_band_bottom_eV": {"300 K": [-0.04, 0.04, 0.24, null], "600 K": [-0.13, 0.0, 0.23, null], "900 K": [-0.24, -0.06, 0.21, null]}, "conductivity_mass_in_electron_masses": {"300 K": [0.31, 0.32, 0.35, null], "600 K": [0.32, 0.33, 0.35, null], "900 K": [0.34, 0.34, 0.36, null]}, "seebeck_mass_in_electron_masses": {"300 K": [0.31, 0.31, 0.32, null], "600 K": [0.31, 0.31, 0.32, null], "900 K": [0.31, 0.32, 0.32, null]}, "highest_power_factor_over_relaxation_time_1e10_W_per_m_K2_s": {"300 K": 2.3, "600 K": 6.3, "900 K": 11}, "doping_at_that_power_factor_per_cm3": {"300 K": 2e+19, "600 K": 4e+19, "900 K": 8e+19}, "seebeck_coefficient_at_that_power_factor_microvolt_per_K": {"300 K": -130, "600 K": -135, "900 K": -136}, "gap_of_these_bands_eV": 4.03}, "structure": {"cell": {"a": 5.419, "c": 7.157}, "sites": [["Ca", "4a", 0, 0, 0], ["Ge", "4b", 0, 0, 0.5], ["N", "8d", 0.3295, 0.25, 0.125]], "relaxed_in": "r²SCAN", "starting_structure": "a calculated one from the Materials Project"}, "ground_state": {"method": "r²SCAN", "program": "dft", "energy_above_hull_meV_per_atom": 7, "magnetic_order": "none"}, "notes_on_the_results": {"notes": ["The bands are r²SCAN's, corrected by a fit to HSE06's own levels at 44 k-points. Near the edges the fit misses a point that is left out of it by about 1 meV, on average.", "The bands have a gap of 4.03 eV, against a gap of 3.35 eV in r²SCAN with spin–orbit coupling.", "Within 0.3 eV of their bottom, the conduction bands have minima at Γ (one valley).", "A null Seebeck coefficient at one doping is where the Fermi level would lie over 0.5 eV beyond the gap, which wasn't calculated.", "The remaining notes are on the crystal's structure and ground state.", "The crystal lies 7 meV per atom above another structure of this formula, one from our own calculations in space group Pca2_1."], "on_the_method": {"known_error": "In our only tests with gaps over 1 eV in r²SCAN, on three oxides and TiCoSb, whose gaps reach 2.2 eV, it fell short of all 14 measured coefficients, typically by a third."}}, "run_times": {"this_property": ["r²SCAN+SOC single point with band energies, 2 runs (8 atoms, 5×5×5 k-mesh): 10 s (bands at 40 k-points) and 11 s (bands at 49 k-points) on 16 vCPUs (AMD EPYC).", "r²SCAN+SOC single point with band energies, 3 runs (8 atoms, 5×5×5 k-mesh): from 13 s (bands at 3 k-points) to 16 s (bands at 12 k-points) on 4 vCPUs (AMD EPYC), summing to 45 s.", "Gaussian-process model of a hybrid's correction to the bands, 3 runs: 1 to 2 s each on 4 vCPUs (Intel Xeon), summing to 5 s.", "HSE06+SOC single point with band energies, 2 runs (8 atoms, 75 k-points, light settings): 67 s (bands at 14 k-points) and 94 s (bands at 18 k-points) on 16 vCPUs (AMD EPYC).", "BoltzTraP2, band interpolation and Boltzmann transport (8 atoms, 10 bands, 88 irreducible k-points): 10 s on 4 vCPUs (Intel Xeon).", "BoltzTraP2, band interpolation and search for valleys (8 atoms, 10 bands, 88 irreducible k-points): 4 s on 4 vCPUs (Intel Xeon).", "Together these used 53 vCPU-minutes."]}}